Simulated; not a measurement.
{"about": "The threshold displacement energy is the least kinetic energy that one atom of a crystal has to be given for a defect to be left behind. It decides which ions and electrons damage the crystal in plasma etching, ion implantation and electron microscopy, and it depends strongly on the direction of the kick.", "case": "O, bonded to 2 Si, in Si2N2O (sinoite structure), kicked in one direction (random direction 4, along [0.34 −0.12 −1], 70° from pointing at a bonded neighbour)", "series": ["Displacing O, bonded to 2 Si, in Si2N2O (sinoite structure), as the kick's direction (indexed in axes of about 8.9, 5.5 and 4.8 Å) changes", "Displacing an atom Z, bonded to 2 A, in crystals A2X2Z of the sinoite structure, with the kick's direction fixed (random direction 4, along [0.34 −0.12 −1], 70° from pointing at a bonded neighbour), as the crystal changes"], "method": "Born–Oppenheimer molecular dynamics in r²SCAN, in VASP (plane waves to 400 eV, the PAW files Si_GW, N_GW_new, O_GW_new, the Γ point alone, no spin, and Gaussian smearing of 0.1 eV), in a cell of 200 atoms at the lattice constants of r²SCAN. One atom of the relaxed crystal is given the kick, and our own velocity Verlet integrator moves the atoms on VASP's forces. Friction on the half of the atoms that lie farthest from the kick stands in for the rest of the crystal. A trajectory ends once every atom is back on a site of its own element, though not necessarily its first one, or once the damage has stopped changing. What is left is then relaxed, and counts as damage if an atom is still out of place and the cell lies over 0.5 eV above the perfect one. The kick is raised in strides of 20%, or more while no atom gets far, and the first stride that leaves damage is halved. Where an atom first went over 1.8 bonds and came back, at under two thirds of the threshold, the kicks 9.5% on either side are tried too.", "limits": "The nuclei are classical and start at rest, with no thermal or zero-point motion, which would blur the threshold. The electrons stay in their lowest state without spin, so excited states and doping play no part. The cell as a whole is neutral, though a vacancy and an interstitial in it can take opposite charges. Damage counts as lasting if it's still there at the end, however small the barrier to its healing, so much of it may not survive at room temperature. A stronger kick doesn't always leave more damage, and a narrow window of damage can be missed between the kicks that were tried, or below them.", "tests_of_the_method": "The cell's size, the friction and the rules for ending a trajectory were tested without DFT, on 180 thresholds in eight classical models of Si, diamond, SiC, GaN, CdTe, quartz and MgO, against longer runs in cells of about 4,000 atoms with no friction, and with the damage relaxed in both. Of the thresholds for any damage, 60% were the same and 86% within 20%, but 8% differed by over a factor of 1.5, and those for a vacancy and an interstitial did about as well. In the same models a search in steps of 9.5% found a lower window of damage in a tenth of the cases, a median 30% lower. The PAW files' errors at short range are from two free atoms' energy in r²SCAN, in VASP at 400 eV, less that with all electrons, in PySCF. Of 24 relaxed vacancy–interstitial pairs that were drawn at random (in Al2O3, AlN, GaAs, Ge, MgO, Si3N4, SiC, SiGe, SiO2), and run for 0.5 ps at about 250 K, 24 lasted. ", "lab_check": "In oxides this method missed its check against measurements. It sets r²SCAN's least threshold for a vacancy and an interstitial, over 10 to 16 directions, against one study's least threshold for each atom, as measured by irradiation with electrons: Al in Al2O3, 16.4 against 18 eV (−9%, Radiation Effects 74, 181 (1983)); O in Al2O3, 21.6 against 76 eV (−72%, Radiation Effects 74, 181 (1983)); O in MgO, 19.7 against 49 eV (−60%, J. Chem. Phys. 90, 807 (1989)). Other measurements for O in Al2O3 run from 40 to 90 eV. The median error is 60%, against a pass mark of 25%. Of the 3 pairs whose measured values differ by a factor of 1.5 or more, 3 are in the right order, against a mark of 80%, and the error in their log ratios is 81% of those ratios' size, against a mark of 50%. That is 3 of the 6 atoms that were planned, and the rest were left out for their cost and their little use in chips. Our damage may be among any element and has to last only a picosecond or less, whereas a measurement is put down to one element, and sees only defects that last far longer. The cause of the miss isn't known. These lowest pairs were each run for 0.5 ps at about 280 K and at 890 K. That of O in Al2O3 healed in one of its two runs, but the next lowest, at 23.7 eV, lasted, as did the other two.", "crystal_in_r²SCAN": {"name": "Si2N2O (sinoite structure)", "axes_in_which_directions_are_indexed_Å": {"a": [8.882, 0.0, 0.0], "b": [0.0, 5.493, 0.0], "c": [0.0, 0.0, 4.853]}, "volume_per_atom_Å³": 11.84, "masses_Da": {"Si": 28.08, "N": 14.01, "O": 16.0}, "shortest_distance_between_the_supercell's_images_Å": 14.3, "the_struck_atom's_bonds_Å": {"Si": [1.63, 1.63]}, "the_struck_atom's_Bader_charge": -1.63, "mean_Bader_charges": {"Si": 3.12, "N": -2.3, "O": -1.63}}, "direction": {"name": "random direction 4, along [0.34 −0.12 −1], 70° from pointing at a bonded neighbour", "unit_vector": [0.528, -0.11, -0.842], "atoms_near_its_line": [{"element": "Si", "ahead_Å": 0.57, "aside_Å": 1.52}, {"element": "Si", "ahead_Å": 3.42, "aside_Å": 1.34}, {"element": "N", "ahead_Å": 3.43, "aside_Å": 0.88}, {"element": "Si", "ahead_Å": 4.66, "aside_Å": 1.41}]}, "threshold_displacement_energy_in_r²SCAN": {"for_any_lasting_damage": {"eV": 10.4, "between_eV": [9.95, 10.9]}, "for_a_vacancy_and_an_interstitial": {"eV": 10.4, "between_eV": [9.95, 10.9]}, "about": "Each is the middle of the two kicks that it lies between. The second needs an empty site: one that is left over when as many sites as possible are each given an atom of their own, within 0.8 of their shortest bond, or 0.65 for an atom of another element that has a nearer site. In this open network, an atom with up to four neighbours also fills its first site while it keeps half of them, and has no bond to its own element. And a left-over site with up to four neighbours counts as empty only if the changes in all the atoms' coordination numbers, taken without sign and with 2 more for each bond between anions, add up to more than its own number of neighbours. Otherwise the network is taken to have only switched bonds. The second is usually sought up to three times the first, or 153 eV. The first also counts switched bonds and swapped atoms, if they cost over 0.5 eV. Either counts damage among any of the crystal's elements, and not only the struck one."}, "kicks_tried_in_r²SCAN": [{"kick_eV": 9.95, "outcome": "no damage: the crystal healed", "farthest_move_of_the_struck_atom_Å": 1.96, "most_kinetic_energy_of_another_atom_eV": 1.0, "fs": 166, "steps": 80, "drift_in_energy_as_percent_of_the_kick": 2.3}, {"kick_eV": 10.9, "outcome": "damage (empty sites: 1 O; atoms between sites or sharing one: 1 O)", "farthest_move_of_the_struck_atom_Å": 2.44, "most_kinetic_energy_of_another_atom_eV": 0.4, "stored_energy_eV": 7.25, "fs": 238, "steps": 82, "drift_in_energy_as_percent_of_the_kick": 2.2}, {"kick_eV": 11.9, "outcome": "damage (empty sites: 1 O; atoms between sites or sharing one: 1 O)", "farthest_move_of_the_struck_atom_Å": 2.82, "most_kinetic_energy_of_another_atom_eV": 0.5, "stored_energy_eV": 7.32, "fs": 225, "steps": 81, "drift_in_energy_as_percent_of_the_kick": 2.9}], "course_of_the_weakest_damaging_kick_in_r²SCAN": {"kick_eV": 10.9, "columns": ["fs", "the struck atom's distance from its site, Å", "its kinetic energy, eV", "the cell's potential energy, eV"], "rows": [[2.94, 0.33, 10.04, 0.87], [3.92, 0.44, 9.55, 1.36], [5.91, 0.65, 8.53, 2.32], [9.06, 0.95, 6.9, 3.81], [12.5, 1.24, 5.08, 5.42], [19.35, 1.68, 2.4, 7.65], [29.07, 2.06, 0.74, 9.0], [41.29, 2.29, 0.46, 9.48], [62.34, 2.42, 0.11, 9.34], [93.92, 2.3, 0.17, 8.8], [139.53, 2.18, 0.11, 8.85], [209.71, 2.21, 0.11, 8.6]], "highest_potential_energy": {"eV": 9.58, "as_percent_of_the_kick": 88, "fs": 37.8, "the_struck_atom's_distance_from_its_site_Å": 2.24}, "most_kinetic_energy_of_another_atom": {"element": "Si", "eV": 0.4, "fs": 22.8}, "closest_approaches_Å": {"N–N": 2.63, "N–O": 1.4, "N–Si": 1.64, "O–O": 2.31, "O–Si": 1.54, "Si–Si": 2.45}, "error_of_the_PAW_files_for_two_free_atoms_that_close_as_percent_of_the_kick": {"N–O": 0.4, "N–Si": 0.2, "O–Si": 0.5}}, "what_it_leaves_in_r²SCAN": {"kick_eV": 10.9, "the_struck_atom_ends": "between sites, 2.2 Å from its start", "empty_sites": [{"element": "O", "from_the_struck_atom's_site_Å": 0.0}], "atoms_out_of_place": 1, "those_atoms": [{"atom": "the struck O (number 8)", "moved_Å": 2.16, "nearest_site": "N", "from_that_site_Å": 1.56, "from_the_nearest_empty_site_or_its_periodic_image_Å": 2.16, "neighbours_Å": [["N", 1.51], ["Si", 1.93]]}], "atoms_that_took_a_like_atom's_site": 0, "stored_energy_eV": 7.25, "stored_as_percent_of_the_kick": 66}, "energies_by_method": {"about": "Single points in VASP, without spin, on the r²SCAN structures from the kick of 10.9 eV, each less the perfect cell's energy in the same method. They show how far the methods agree on the energies behind the threshold, and aren't thresholds themselves.", "potential_energy_of_its_highest_frame": {"r²SCAN": {"eV": 9.58}, "PBEsol": {"eV": 8.6, "percent_over_r²SCAN": -10.2}, "RPBE": {"eV": 8.51, "percent_over_r²SCAN": -11.2}, "HSE06": {"eV": 9.91, "percent_over_r²SCAN": 3.5}, "with_other_settings": {"r²SCAN on four k-points": {"eV": 9.58, "percent_over_r²SCAN": 0.0}, "r²SCAN at 900 eV, with the PAW files Si_GW, N_h_GW, O_h_GW": {"eV": 9.64, "percent_over_r²SCAN": 0.6}}, "the_methods_agree_on_its_sign": true}, "energy_stored_in_the_relaxed_damage": {"r²SCAN": {"eV": 7.25}, "PBEsol": {"eV": 6.45, "percent_over_r²SCAN": -10.9}, "RPBE": {"eV": 6.38, "percent_over_r²SCAN": -12.0}, "HSE06": {"eV": 7.23, "percent_over_r²SCAN": -0.3}, "with_other_settings": {"r²SCAN on four k-points": {"eV": 7.25, "percent_over_r²SCAN": 0.1}, "r²SCAN at 900 eV, with the PAW files Si_GW, N_h_GW, O_h_GW": {"eV": 7.27, "percent_over_r²SCAN": 0.4}}, "the_methods_agree_on_its_sign": true}, "spin": "In r²SCAN, a start from parallel moments on the atoms around the damage finds no lower state with spin."}, "projectiles_from_r²SCAN's_threshold_for_any_damage": {"about": "The least energy with which each could hand a free atom of this element 10.4 eV, in one head-on collision. These aren't a real ion's thresholds: it loses energy on its way in and pushes on several atoms at once, but in a compound can hand on more by way of another element's atom.", "ions_eV": {"H": 46.6, "He": 16.2, "B": 10.8, "F": 10.5, "Ar": 12.7, "As": 17.9, "Xe": 26.9}, "electron_keV": 70.9}, "repeats": [{"method": "r²SCAN, with the damage watched for three times the usual time", "about": "Its search began at the main one's two deciding kicks, and has the same steps of 9.5%, so a smaller change may not show. Even two runs of one kick with the same settings can end differently, as tiny differences grow, so a change needn't come from what was altered.", "threshold_for_any_lasting_damage_eV": 10.4, "percent_over_the_main_one": 0, "kicks_that_left_no_damage_eV": [9.95], "kicks_that_left_damage_eV": [10.9]}], "structures": {"about": "Lengths are in Å, positions are Cartesian, and atoms are counted from 0.", "primitive_cell": {"symbols": ["Si", "Si", "Si", "Si", "N", "N", "N", "N", "O", "O"], "cell": [[4.4412, -2.7465, 0.0], [4.4412, 2.7465, 0.0], [0.0, 0.0, 4.8528]], "positions": [[1.5688, -0.8306, 0.0012], [7.3137, 0.8306, 2.4276], [7.3137, -0.8306, 0.0012], [1.5688, 0.8306, 2.4276], [1.9322, -0.6825, 1.6759], [6.9502, 0.6825, 4.1023], [6.9502, -0.6825, 1.6759], [1.9322, 0.6825, 4.1023], [4.4412, 1.5741, 4.5989], [4.4412, -1.5741, 2.1725]]}, "struck_atom_of_the_primitive_cell": 8, "supercell_in_primitive_vectors": [[2, 0, 2], [-2, -1, 1], [2, -2, -2]], "struck_atom_of_the_supercell": {"number": 8, "starts_at": [-4.442, 1.572, 9.448]}, "supercell_after_the_kick_of_10.9_eV": {"symbols": ["Si", "Si", "Si", "Si", "N", "N", "N", "N", "O", "O", "Si", "Si", "Si", "Si", "N", "N", "N", "N", "O", "O", "Si", "Si", "Si", "Si", "N", "N", "N", "N", "O", "O", "Si", "Si", "Si", "Si", "N", "N", "N", "N", "O", "O", "Si", "Si", "Si", "Si", "N", "N", "N", "N", "O", "O", "Si", "Si", "Si", "Si", "N", "N", "N", "N", "O", "O", "Si", "Si", "Si", "Si", "N", "N", "N", "N", "O", "O", "Si", "Si", "Si", "Si", "N", "N", "N", "N", "O", "O", "Si", "Si", "Si", "Si", "N", "N", "N", "N", "O", "O", "Si", "Si", "Si", "Si", "N", "N", "N", "N", "O", "O", "Si", "Si", "Si", "Si", "N", "N", "N", "N", "O", "O", "Si", "Si", "Si", "Si", "N", "N", "N", "N", "O", "O", "Si", "Si", "Si", "Si", "N", "N", "N", "N", "O", "O", "Si", "Si", "Si", "Si", "N", "N", "N", "N", "O", "O", "Si", "Si", "Si", "Si", "N", "N", "N", "N", "O", "O", "Si", "Si", "Si", "Si", "N", "N", "N", "N", "O", "O", "Si", "Si", "Si", "Si", "N", "N", "N", "N", "O", "O", "Si", "Si", "Si", "Si", "N", "N", "N", "N", "O", "O", "Si", "Si", "Si", "Si", "N", "N", "N", "N", "O", "O", "Si", "Si", "Si", "Si", "N", "N", "N", "N", "O", "O"], "cell": [[8.8825, -5.4931, 9.7056], [-13.3237, 2.7465, 4.8528], [0.0, -10.9861, -9.7056]], "positions": [[-7.31, -0.82, 4.86], [-1.54, 0.77, 7.35], [-1.57, -0.84, 4.86], [-7.24, 0.86, 7.31], [-6.93, -0.66, 6.53], [-2.02, 0.68, 8.99], [-1.94, -0.69, 6.54], [-6.72, 0.69, 8.95], [-3.77, 1.82, 7.41], [-4.44, -1.61, 7.0], [-7.27, -6.35, -0.01], [-1.55, -4.67, 2.44], [-1.59, -6.34, 0.01], [-7.31, -4.67, 2.42], [-6.95, -6.19, 1.67], [-1.94, -4.81, 4.11], [-1.9, -6.19, 1.69], [-6.95, -4.81, 4.1], [-4.45, -3.91, 4.61], [-4.43, -6.99, 2.2], [-2.86, -3.58, 0.01], [2.9, -1.91, 2.44], [2.87, -3.58, 0.0], [-2.86, -1.92, 2.43], [-2.5, -3.43, 1.68], [2.5, -2.06, 4.11], [2.53, -3.42, 1.68], [-2.5, -2.07, 4.11], [0.0, -1.15, 4.61], [0.02, -4.3, 2.21], [-2.87, -3.58, 4.86], [2.91, -1.9, 7.28], [2.92, -3.56, 4.86], [-2.88, -1.94, 7.29], [-2.49, -3.44, 6.53], [2.51, -2.05, 8.95], [2.55, -3.43, 6.53], [-2.53, -2.07, 8.96], [-0.03, -1.15, 9.41], [0.02, -4.31, 7.03], [-2.88, -3.6, 9.71], [2.86, -1.9, 12.13], [2.88, -3.57, 9.71], [-2.88, -1.93, 12.14], [-2.52, -3.44, 11.38], [2.5, -2.04, 13.8], [2.51, -3.42, 11.38], [-2.53, -2.07, 13.81], [-0.02, -1.19, 14.26], [0.0, -4.33, 11.86], [1.58, -0.84, 0.01], [7.3, 0.89, 2.4], [7.28, -0.8, -0.01], [1.59, 0.83, 2.43], [1.97, -0.68, 1.68], [7.06, 0.69, 4.1], [6.92, -0.62, 1.65], [1.95, 0.68, 4.1], [4.47, 1.55, 4.58], [4.49, -1.57, 2.28], [-2.91, -9.09, -4.92], [2.88, -7.41, -2.43], [2.9, -9.07, -4.86], [-3.03, -7.38, -2.37], [-2.55, -8.96, -3.16], [2.51, -7.55, -0.75], [2.52, -8.92, -3.18], [-2.61, -7.52, -0.72], [-0.02, -6.7, -0.28], [-0.01, -9.8, -2.66], [-3.14, -9.07, -0.07], [2.86, -7.41, 2.42], [2.87, -9.07, 0.0], [-2.87, -7.42, 2.41], [-2.61, -8.94, 1.64], [2.51, -7.56, 4.1], [2.49, -8.92, 1.67], [-2.49, -7.56, 4.09], [0.02, -6.63, 4.59], [-0.04, -9.79, 2.15], [-2.87, -9.07, 4.85], [2.88, -7.41, 7.28], [2.86, -9.07, 4.85], [-2.87, -7.41, 7.28], [-2.53, -8.92, 6.53], [2.51, -7.56, 8.95], [2.51, -8.92, 6.53], [-2.51, -7.56, 8.96], [0.0, -6.67, 9.46], [-0.02, -9.74, 7.05], [1.56, -6.33, -4.85], [7.32, -4.66, -2.42], [7.32, -6.33, -4.85], [1.55, -4.67, -2.43], [1.93, -6.18, -3.18], [6.95, -4.8, -0.75], [6.95, -6.18, -3.18], [1.91, -4.81, -0.75], [4.44, -3.93, -0.25], [4.44, -7.07, -2.68], [1.54, -6.33, 0.0], [7.31, -4.67, 2.42], [7.3, -6.32, 0.0], [1.59, -4.65, 2.44], [1.92, -6.17, 1.67], [6.97, -4.82, 4.1], [6.93, -6.17, 1.68], [2.0, -4.81, 4.1], [4.51, -3.8, 4.57], [4.43, -7.07, 2.17], [1.59, -6.31, 4.86], [7.32, -4.67, 7.28], [7.31, -6.34, 4.85], [1.59, -4.65, 7.28], [1.95, -6.17, 6.53], [6.96, -4.82, 8.96], [6.96, -6.19, 6.53], [1.94, -4.81, 8.96], [4.44, -3.91, 9.45], [4.45, -7.06, 7.04], [1.57, -6.32, 9.71], [7.33, -4.66, 12.12], [7.32, -6.33, 9.71], [1.57, -4.66, 12.13], [1.94, -6.17, 11.38], [6.95, -4.81, 13.8], [6.96, -6.18, 11.39], [1.91, -4.8, 13.81], [4.41, -3.93, 14.31], [4.45, -7.07, 11.89], [6.09, -3.54, 4.85], [11.7, -1.9, 7.24], [11.72, -3.57, 4.87], [6.06, -1.9, 7.26], [6.4, -3.42, 6.53], [11.38, -2.06, 8.94], [11.38, -3.44, 6.54], [6.38, -2.06, 8.95], [8.88, -1.16, 9.44], [8.88, -4.33, 7.02], [1.58, -11.81, -4.85], [7.34, -10.14, -2.42], [7.59, -11.8, -4.84], [1.58, -10.15, -2.43], [1.94, -11.67, -3.17], [6.94, -10.3, -0.75], [7.05, -11.67, -3.18], [1.92, -10.3, -0.76], [4.43, -9.42, -0.26], [4.48, -12.53, -2.68], [1.55, -11.81, -0.01], [7.31, -10.15, 2.44], [7.31, -11.81, 0.0], [1.52, -10.14, 2.42], [1.9, -11.66, 1.67], [6.93, -10.32, 4.11], [6.96, -11.67, 1.68], [1.89, -10.29, 4.1], [4.42, -9.43, 4.58], [4.44, -12.55, 2.18], [1.53, -11.8, 4.85], [7.3, -10.19, 7.28], [7.3, -11.82, 4.88], [1.55, -10.13, 7.29], [1.84, -11.65, 6.53], [6.96, -10.31, 8.96], [6.93, -11.71, 6.55], [1.94, -10.31, 8.95], [4.45, -9.41, 9.45], [4.38, -12.31, 6.9], [6.0, -9.07, 0.0], [11.77, -7.42, 2.43], [11.76, -9.07, 0.0], [5.99, -7.41, 2.43], [6.36, -8.93, 1.68], [11.4, -7.56, 4.1], [11.4, -8.93, 1.68], [6.36, -7.57, 4.11], [8.88, -6.7, 4.59], [8.88, -9.79, 2.2], [5.99, -9.08, 4.86], [11.75, -7.42, 7.28], [11.76, -9.08, 4.86], [6.01, -7.42, 7.28], [6.36, -8.94, 6.53], [11.4, -7.56, 8.95], [11.38, -8.93, 6.53], [6.38, -7.56, 8.96], [8.89, -6.68, 9.46], [8.87, -9.84, 7.01], [6.02, -14.56, -0.01], [11.75, -12.89, 2.43], [11.74, -14.55, -0.02], [6.01, -12.9, 2.42], [6.38, -14.42, 1.68], [11.39, -13.06, 4.1], [11.41, -14.41, 1.67], [6.37, -13.06, 4.11], [8.87, -12.16, 4.61], [8.9, -15.3, 2.19]]}}, "run_times": ["r²SCAN relaxation of the crystal's own cell in VASP (10 atoms): 422 s on 16 vCPUs (Intel Xeon).", "r²SCAN relaxation in VASP (200 atoms): 617 s on 32 vCPUs (Intel Xeon).", "a leg of a r²SCAN trajectory in VASP, 11 runs (200 atoms): 1,144 to 3,764 s each on 32 vCPUs (AMD EPYC, Intel Xeon).", "r²SCAN relaxation after a trajectory, in VASP, 3 runs (200 atoms): 498 to 776 s each on 32 vCPUs (AMD EPYC).", "single points in VASP (r²SCAN, PBEsol, RPBE), 3 runs (200 atoms): 349 to 472 s each on 32 vCPUs (AMD EPYC).", "single point in VASP (r²SCAN), 7 runs (200 atoms): 298 to 947 s each on 32 vCPUs (AMD EPYC, Intel Xeon).", "single points in VASP (r²SCAN, HSE06), 3 runs (200 atoms): 1,350 to 1,570 s each on 32 vCPUs (AMD EPYC).", "r²SCAN single point in VASP, with Bader's charges by critic2 (200 atoms): 233 s on 32 vCPUs (AMD EPYC)."]}